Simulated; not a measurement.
{"formula": "Bi4Ge3O12", "space_group": "I-43d", "property": "the electronic and static permittivities, Born charges and optical vibrations at Γ", "method": {"name": "the dielectric response, starting from the crystal as relaxed in PBE0", "program": "our DFT code", "run_in": "PBE0", "as_run": ["Our DFT code calculated the response to a field and the vibrations at Γ by perturbation theory in PBE0, for the relaxed crystal. The force constants come from a coarser k-mesh than usual, and are corrected by the change that r²SCAN shows between the two."], "by_quantity": ["birefringence: PBE0, of the electrons alone, at long wavelengths; in size", "refractive index: PBE0, of the electrons alone, at long wavelengths"], "in_general": "Perturbation theory gives the electronic permittivity and, except in most magnets, the Born charges. Where it can't take the ground state's functional, another stands in. Harmonic vibrations give the ions' part. Against measurements, r²SCAN's electronic permittivity was typically 5% off (HSE06's 2%), at worst 31% high or 66% low, and the top frequency 3%. Across 120 crystals, r²SCAN's static permittivity was typically 4% off below 20, and 21% above. Our DFT code gives the electrons' response and force constants. A repeat uses VASP. Our own scripts take slopes where runs give only forces or Berry phases, impose symmetry and sum rules, find the modes, and apply Gonze and Lee's formulas."}, "notes": ["Our DFT code calculated the response to a field and the vibrations at Γ by perturbation theory in PBE0, for the relaxed crystal. The force constants come from a coarser k-mesh than usual, and are corrected by the change that r²SCAN shows between the two."], "structure": {"cell": {"a": 10.601}, "sites": [["Bi", "16c", 0.0898, 0.0898, 0.0898], ["Ge", "12a", 0.375, 0, 0.25], ["O", "48e", 0.0384, 0.1225, 0.6807]], "relaxed_in": "PBE0", "starting_structure": "a measured one from the Crystallography Open Database"}, "values": {"electronic_permittivity": 3.86, "static_permittivity": 14.1, "refractive_index": 1.964, "birefringence": 0, "lowest_optical_vibration_at_Γ_in_cm⁻¹": 51, "highest_vibration_at_Γ_without_the_longitudinal_shift_in_cm⁻¹": 830, "highest_vibration_at_Γ_with_the_longitudinal_shift_in_cm⁻¹": 830}, "notes_on_the_results": {"notes": ["Electronic permittivity ε∞, with the ions held: 3.86. Well below the gap and above the vibrations, the mean gives a refractive index of 1.964.", "Born charges in e, as means over directions: Bi +4.18 (principal values +3.44, +4.55 and +4.55), Ge +3.73, O −2.33 (principal values −3.53, −2.33 and −1.11).", "Static permittivity, with the ions free and the cell held: 14.1. Of the 10.2 that the ions add to the mean, 4.36 comes from the vibration at 146 cm⁻¹ (kinetic energy 41% O, 32% Ge and 27% Bi), 1.73 from that at 367 cm⁻¹ (72% O and 27% Ge) and 1.26 from that at 189 cm⁻¹ (73% O and 23% Ge). The lowest vibration that adds 0.1 or more is at 62 cm⁻¹ (83% Bi), and adds 1.11. The polar vibrations' mean frequency, weighted by what each adds and taken over inverse squares, is 136 cm⁻¹.", "Optical vibrations at Γ, without the longitudinal shift, run from 51 to 830 cm⁻¹, and number 111. The lowest one's kinetic energy is 79% Bi and 15% O, and the highest one's 99% O. With the field that a long polar wave brings, the polar vibrations reach 828 cm⁻¹ at most, so the highest frequency is still the 830 of one that isn't polar."]}, "run_times": {"this_calculation": ["Our DFT code, PBE0 DFPT Γ-point phonons with their ground state (38 atoms, 2×2×2 k-mesh): 26 min on 32 vCPUs (Intel Xeon).", "Our DFT code, r²SCAN DFPT Γ-point phonons with their ground state, 2 runs (38 atoms): 3.4 min (2×2×2 k-mesh) and 5.7 min (3×3×3 k-mesh) on 16 vCPUs (AMD EPYC).", "Our DFT code, PBE0 single point (38 atoms, 2×2×2 k-mesh): 56 s on 16 vCPUs (AMD EPYC).", "Our DFT code, PBE0 DFPT permittivity and Born charges with their ground state (38 atoms, 2×2×2 k-mesh): 3.1 min on 32 vCPUs (AMD EPYC).", "Together these used 18 vCPU-hours."]}}